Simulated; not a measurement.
{"formula": "Mg2Ir2Ge", "space_group": "P4/mbm", "property": "relaxed structure and formation energy", "method": {"name": "r²SCAN", "program": "our DFT code", "known_error": "On alloys and other crystals with few anions or none in our tests, it missed measured formation enthalpies by 0.05 eV per atom and volumes by 1.5% on average. Its competing phases and elements may have used any of our builds. Put on one zero, their energies agreed within 0.13 meV per atom in nine of ten, but about one magnetic run in fifty ended in another state."}, "notes": ["A learned potential took the relaxation's first steps, and DFT finished it. No distortion of lower symmetry was looked for, except any that an order of spins or orbitals brings, so the crystal may be unstable against one.", "The values with spin–orbit coupling rest on a further run, with no atom moved. All the others leave it out. In our tests on six compounds, our DFT code and VASP differed by 0.01 eV per atom on average in the coupling's effect on the formation energy.", "The hull is built from a list of measured and predicted phases of these elements, in the same method. Most of those were relaxed by a learned potential and then loosely by DFT, which in a few left the potential's cell as it was.", "In our tests the cohesive energies of 22 transition metals missed by 0.4 eV per atom on average, and a compound carries its elements' errors in proportion.", "The states at the Fermi level are averaged over about 0.1 eV.", "The formation energy is relative to hcp Mg, fcc Ir and diamond Ge."], "structure": {"cell": {"a": 6.248, "c": 4.313}, "sites": [["Mg", "4g", 0.1633, 0.6633, 0], ["Ir", "4h", 0.3548, 0.8548, 0.5], ["Ge", "2b", 0, 0, 0.5]], "relaxed_in": "r²SCAN", "before_relaxation": {"source": "a calculated one from the Open Quantum Materials Database", "space_group": "P4/mbm", "cell": {"a": 6.311, "c": 4.319}, "sites": [["Mg", "4g", 0.1632, 0.6632, 0], ["Ir", "4h", 0.3547, 0.8547, 0.5], ["Ge", "2b", 0, 0, 0.5]]}}, "values": {"formation_energy_eV_per_atom": -0.437, "energy_above_hull_meV_per_atom": 42, "cohesive_energy_eV_per_atom": 4.75, "band_gap_eV": 0.0, "states_at_fermi_level_per_eV_per_atom": 0.53, "unenhanced_sommerfeld_coefficient_mJ_per_K2_per_mol_of_atoms": 1.26, "density_g_per_cm3": 9.97, "volume_Å3_per_atom": 16.84, "magnetic_order": "none", "formation_energy_with_spin_orbit_eV_per_atom": -0.41, "band_gap_with_spin_orbit_eV": 0.0, "states_at_fermi_level_with_spin_orbit_per_eV_per_atom": 0.55, "dimensions_of_bonding": 3, "is_polar": false, "nearest_neighbours_Å": {"Ir–Ge": 2.4, "Mg–Ir": 2.74}, "neighbours": {"Mg": "6 Ir (2 at 2.74 and 4 at 2.89 Å), 5 Mg (1 at 2.89 and 4 at 3.31 Å) and 4 Ge at 3.18 Å", "Ir": "2 Ge at 2.40 Å, 1 Ir at 2.57 Å and 6 Mg (2 at 2.74 and 4 at 2.89 Å)", "Ge": "4 Ir at 2.40 Å and 8 Mg at 3.18 Å [distorted cuboctahedron]"}, "lowest_mixture_of_other_formulas": [{"formula": "MgIrGe", "space_group": "Pnma", "share_of_atoms": 0.6, "formation_energy_eV_per_atom": -0.531, "structure_is_from": "OQMD"}, {"formula": "MgIr", "space_group": "Cmce", "share_of_atoms": 0.4, "formation_energy_eV_per_atom": -0.401, "structure_is_from": "the Materials Project"}], "energy_above_that_mixture_meV_per_atom": 42}, "notes_on_the_results": {"notes": ["Another structure of this formula, one from OQMD in space group Immm, lies 32 meV per atom below the crystal. That structure has a formation energy of −0.469 eV per atom and 17.0 Å³ per atom, and is listed with 5 atoms in its primitive cell. On its own mesh of k-points, that structure's gap is zero in r²SCAN.", "No lower state came from starting with parallel or opposed spins."]}, "run_times": {"relaxation_and_ground_state": ["The learned potential PET-MAD, first guess at the structure, which DFT may not use (10 atoms): 10 s on 4 vCPUs (AMD EPYC).", "Our DFT code, r²SCAN single point, 11 runs: from 9 s (10 atoms, 180 k-points, light settings) to 43 s (10 atoms, 180 k-points, spin-polarised, light settings) on 4 vCPUs (Intel Xeon), summing to 3.6 min.", "Our DFT code, r²SCAN single point (20 atoms, 100 k-points, spin-polarised, light settings): 10 s on 16 vCPUs (Intel Xeon).", "Our DFT code, r²SCAN relaxation (10 atoms, 216 k-points, 6 steps): 20 s on 4 vCPUs (Intel Xeon).", "Our DFT code, r²SCAN single point with band energies (10 atoms, 300 k-points, bands at 153 k-points): 14 s on 16 vCPUs (Intel Xeon).", "Our DFT code, r²SCAN single point with density of states (10 atoms, 175 k-points, 1,400-point k-mesh for the density of states): 6 s on 16 vCPUs (Intel Xeon).", "Our DFT code, r²SCAN+SOC single point with density of states (10 atoms, 175 k-points, 1,400-point k-mesh for the density of states): 31 s on 16 vCPUs (Intel Xeon).", "Together these used 33 vCPU-minutes."]}}